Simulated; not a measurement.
{"formula": "Ca2Ni7", "space_group": "R-3m", "property": "orbital make-up of the electronic states", "method": {"name": "r²SCAN, with Löwdin's projections of the states", "program": "our DFT code", "known_error": "In our tests on 61 crystals, our DFT code and VASP agreed within 0.05 eV on a centre and 1 point on a share nine times in ten, but another choice of orbitals often changes a share by 10 to 60% of itself, and typically moves a centre by 0.1 eV, or by 0.3 for an early metal's d and 0.7 for a metal's p."}, "notes": ["Our DFT code projects the states on free atoms' orbitals, made orthogonal by Löwdin's method, and our own script averages over energy, so counts and shares are approximate.", "A shell's centre is the mean energy of the middle 80% of its filled states, over all its element's atoms, and its marks are the means around their 10% and 90% points. Its count includes its share of the bonds, so a formally empty shell has one too.", "Energies are from the Fermi level, and states are counted down to −12 eV. A shell may have gaps between its marks, so its centre is a mean and needn't be a level. Weight in a distant band can pull a mark far out, and the centre too.", "Densities of states are of both spins, and are converged to about 5%, except beside narrow peaks and in dips. Those at the Fermi level are averaged over about 0.1 eV, so beside a steep edge they take in its tail.", "The rest of the states lies in shells that aren't named, such as most elements' outer s, or in no orbital, as between the atoms. Most metals' empty p shells aren't projected on, so their neighbours' counts and shares take in part of that weight.", "The empty d shell of Ca is projected on for the shares, and not for the counts.", "The d shell of Ca is wide enough to take in part of the neighbours' states, so its weight at the Fermi level can be too high.", "The remaining notes are on the crystal's structure and ground state.", "r²SCAN can give a metal moments that are too large, or that the real one lacks, and can choose the wrong order."], "structure": {"cell": {"a": 4.935, "c": 35.652}, "sites": [["Ca", "6c", 0, 0, 0.352], ["Ca", "6c", 0, 0, 0.4488], ["Ni", "3a", 0, 0, 0], ["Ni", "6c", 0, 0, 0.1122], ["Ni", "6c", 0, 0, 0.2217], ["Ni", "9d", 0.5, 0, 0.5], ["Ni", "18h", 0.1659, 0.8341, 0.9419]], "relaxed_in": "r²SCAN", "starting_structure": "a calculated one from the Materials Project"}, "values": {"filled_shells": {"Ni 3d": {"electrons_per_atom": 8.9, "centre_eV": -1.87, "lower_mark_eV": -3.4, "upper_mark_eV": -0.6}}, "states_at_the_fermi_level_per_eV_per_atom": 0.71, "mean_states_per_eV_per_atom_in_ranges_from_the_fermi_level": {"−1.5 to 0 eV": 1.98, "−0.3 to 0 eV": 0.88, "0 to 0.3 eV": 0.73, "0 to 1.5 eV": 0.53}, "shares_at_the_fermi_level_percent": {"Ni 3d": 81, "Ca 3d": 4, "the rest": 15}, "states_at_the_fermi_level_per_eV_per_atom_of_its_element": {"Ca 3d": 0.14, "Ni 3d": 0.74}}, "ground_state": {"method": "r²SCAN", "program": "our DFT code", "energy_above_hull_meV_per_atom": 0, "magnetic_order": "ferromagnetic"}, "notes_on_the_results": {"notes": ["Within 1.5 eV of the Fermi level the density of states, per eV and atom and averaged over about 0.1 eV, is highest (2.86) at −1.15 eV. Within 1.5 eV of the Fermi level it is lowest (0.34) at +0.85 eV."]}, "run_times": {"this_property": ["Our DFT code, r²SCAN single point with density of states, 2 runs (18 atoms, 9×9×9 k-mesh, 16×16×16 k-mesh for the density of states, spin-polarised): 5.4 to 8.9 min each on 16 vCPUs (AMD EPYC).", "Of these, the runs added for the analysis of the shells (methods run: r²SCAN) used 87 vCPU-minutes.", "Of these, the runs added for the analysis of the Fermi level (methods run: r²SCAN) used 2.4 vCPU-hours.", "A calculation may also rest on runs that weren't added for it."]}}